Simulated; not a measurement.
{"title": "Selective deposition: Mo(CO)₆ [hexacarbonylmolybdenum] on a layer of the inhibitor CF₃COOH [trifluoroacetic acid] on bare W(110)", "layer": {"each_molecule_binds_by": "CF₃COOH → C₂OF₃* + O* + ½ H₂", "molecules_in_the_full_cell": 5, "molecules_per_nm2": 3.4, "note": "The layer is taken as given here, whether or not it would form and last at a process's temperature."}, "notation": "A star marks what is bound to the surface, and an inhibitor's group is written as its formula in square brackets.", "series": [{"series": "Selective deposition: Mo(CO)₆ [hexacarbonylmolybdenum] on a layer of CF₃COOH [trifluoroacetic acid] on each surface", "what_changes": "the surface"}, {"series": "Selective deposition: each precursor on a layer of CF₃COOH [trifluoroacetic acid] on bare W(110)", "what_changes": "the precursor"}, {"series": "Selective deposition: Mo(CO)₆ [hexacarbonylmolybdenum] on a layer of each inhibitor on bare W(110)", "what_changes": "the inhibitor"}], "method": {"slab": "The slab was cut from the bulk crystal, with 4 atomic layers. The lowest 2 are held at the bulk's places. Its pattern was then repeated in a wider cell. Learned potentials proposed the layer's packing. For this record DFT relaxed all but the 42 held atoms of the slab's 119 (W₈₄C₁₀O₁₀F₁₅), in a periodic cell of 12.94 by 12.94 Å at 118° (1.48 nm²) that is 30 Å high. Those atoms and that height are the full layer's.", "dft": "Plane-wave PAW DFT, with a cutoff of 570 eV (around which the plane waves fade out), a 2×2 mesh of k-points shifted from Γ by 0.5 and 0.5 of a step, Gaussian smearing of 0.2 eV and a dipole correction. Each gas is one molecule in a box, at the same cutoff. Structures were converged on r²SCAN+rVV10's own forces, to 0.05 eV/Å, or at worst 0.1, unless a doubt says otherwise, by our optimiser, in which a learned potential only chooses the next point. Each energy is then a single point with a search for lower electronic states, magnetic ones included. The values in optB88-vdW and rev-vdW-DF2 are such single points on r²SCAN+rVV10's structures, and not those methods' own minima or saddles.", "search": "The structures were proposed by the potential PET-MAD (PET-MAD-S 1.6, learned from r²SCAN without spin), with D3(BJ) added. For binding, the whole precursor was dropped on the layer from up to 32 starts, and the lowest were briefly annealed with the layer. A reaction's own start counts as bound too, unless the potential's way in to it has a hump that would hinder it. A lower start behind such a hump is noted, or listed as a reaction if it binds by over 1.8 eV. Each search's energies count from the lowest, in DFT, of a few forms of the layer alone, among them any lower one that it had itself made. These reactions were searched, unless a note says otherwise: the sort that is fastest on the clean face and up to two others, at the roomiest places that the layer leaves, and the likeliest of a few sorts of attack on the inhibitor. For each, the precursor was lowered into the layer from up to 32 starts, held with its bonds half made, and annealed. The lowest structures were climbed to saddles, or scanned along those bonds. Where the top was low, the precursor was also drawn back out by stages, to look for a higher point on its way in. DFT then converged the best path's top and its products, but didn't follow the path between them. A saddle has a negative curvature in DFT along the reacting bonds, and may have soft unstable motions besides. Where none was reached, the top is a structure that springs held, without the springs' energy, which can lie above or below the true saddle. Where the way in has a top too, the values are for the one whose free energy at 500 K is estimated to be higher, and each rate takes whichever is higher by its own method and temperature. A second learned potential also annealed some of the best structures, and its structure is used where DFT found that clearly lower. A lower pose or path, or another reaction altogether, may exist.", "states": "All of these are r²SCAN+rVV10's, unless a key names another method. An atom's number is its place in the cell, and a bonded neighbour is any atom within about 1.3 times the sum of the covalent radii, which at a saddle can be a mere contact. Energies count from the surface before the step, with any arriving gas far away. The dipole is the whole cell's, and is positive where its positive end is on top. The room above a site is the mean distance to the inhibitors' nearest heavy atom from points 1.5, 3 and 4.5 Å above it, each counted up to 6 Å. Positions are those of the precursor and the atoms that hold it, with the vacuum along +z.", "rates": "Rates are by transition-state theory, from each named method's energies on r²SCAN+rVV10's structures, with a value for each temperature. The spread is the range of the methods' logarithms. rev-vdW-DF2 and optB88-vdW are close kin, so their agreement shows little. Gases are ideal, with their translation, rigid rotation, symmetry number and spin. Estimated vibrations come from a rule of ours, which turns a gas's rigid motions into soft vibrations and is fitted to calculated ones, so their prefactors are only typical ones. On 919 calculated states, most of them outside that fit, it misses the free energy's thermal part by 12% on average (about 13-fold in a rate at 280 °C), and by far more with bulky ligands, so it's shifted to match a like calculated state where there is one. For a bulky precursor that is bonded or reacting on an insulator's layer, that shift instead comes from fits of ours to how tightly its structure is held, made on about 4,000 calculated states. With each face left out in turn, they miss those states' thermal part by 5% on average (about threefold in a rate at 250 °C). They're less sure in the most crowded states, and at a top that is no saddle. On a conductor's layer the same fits are used, and are less sure, since they were made on insulators. They're corrected there by half of their mean miss on the clean face, for that precursor or else for others. Every site is taken to cover 0.2 nm², to match the calculated one, to ignore its neighbours and to trap each molecule that strikes it while it's empty. Desorption follows from that by detailed balance. “At once” marks a constant over kT/h, about 10¹³ s⁻¹, where this theory fails and no spread is given. A reaction's rate is how fast an unreacted site is converted for good, if that were its only reaction. A product can fall back until its by-product leaves, or until a further step uses it up, which is assumed to take a second. Only the time that a site spends unreacted is counted, so a rate can exceed that step's. A reaction with no barrier, whose product lies below the bound molecule, is taken straight from the gas, with no wait as that molecule, so its rate is an upper limit. The rate includes the wait for a molecule, so it can't exceed the collisions, and methods that all reach that limit may still differ on the barrier. Tunnelling, other conformers and a weakly bound molecule's free gliding are left out, so the spread isn't the whole error. These are single steps on an ideal face, and not rates of growth."}, "known_errors": ["This method's transition states missed our check against measurements: r²SCAN+rVV10 put 18 of 19, mostly of small molecules on silicon and metals, lower against the gas than experiments do, and was off by 0.38 eV on average (76% of their mean size, or 3.7 decades in a rate at 250 °C), and rev-vdW-DF2 by 0.30 eV (59%). A second check judged r²SCAN+rVV10's mean errors by pass marks that we fixed beforehand. Its measurements are mostly of small molecules, and its desorptions mostly of weakly bound ones, near 200 K. The 55 free-energy barriers to desorption from metals were 22% off, mostly too high, which passes, but is no better than guessing one value for all (rev-vdW-DF2 was 30% off, mostly too low, and misses). Without Au and Ag r²SCAN+rVV10's error is 32%, which would miss. The 31 on bare oxides and graphite were 18% off, which passes (rev-vdW-DF2 was 29% off, and misses). The 20 prefactors of desorption were 1.5 decades off, mostly too high, which only just passes, but is no better than guessing one value for all. The 16 free-energy barriers to a first reaction on metals were 26% off, mostly too low, which misses (rev-vdW-DF2 was 26% off, mostly too low, and misses). The 14 free-energy barriers to a layer's decomposition on metals were 51% off, mostly too high, which misses, and is no better than guessing one value for all (rev-vdW-DF2 was 50% off, and misses). The worst was four times too high, in a perfect layer that left its fragments no free site, and 3 more layers gave no value. The 10 chances that a precursor reacts at a collision were 4.2 decades off, too high in 8, which misses, and is no better than guessing one value for all (rev-vdW-DF2 was 4.0 decades off, too high in 8, and misses). About half of those references are our estimates from the dose that saturates a face, whereas the calculation is for its best site. The 12 chances that H₂ or CH₄ reacts at a collision with a metal were 1.6 decades off, too high in 12, which passes (rev-vdW-DF2 was 1.0 decades off, too high in 10, and passes). The 43 full layers' densities were 27% off, which misses. On metals the outcome was right for 42 of 43 molecules that react on heating, and 18 of 27 that leave whole, which misses. Another 5 of its slowest cases hadn't ended. No rate was checked for a precursor of Mo, Ru or Hf, on a native oxide, or for any precursor on a layer.", "The layer is one packing in a small periodic cell, on an ideal slab, and a missing molecule repeats in every cell. A real layer has a range of gaps, and boundaries and dirt, and can spread aside to make room. A co-reactant can also change it, as by hydrolysing a silane's remaining ligands. So these numbers don't say whether a real film grows. No barrier in a layer has been checked against a measurement.", "Forty cases on layers were searched again, from another seed and with twice the effort. In r²SCAN+rVV10, 76 bound states moved by 0.06 eV on average (5% of the binding), and three were lower by 0.2 to 0.9 eV. 126 reactions' tops moved by 0.15 eV (13% of their mean distance from the gas's level): 12 were lower by 0.2 to 1.3 eV, and 14 higher by 0.2 to 1.0. So the fastest rate at 250 °C moved over a hundredfold on 17 of 75 faces. Both searches share their potentials and their rules for sites, and can miss the same path.", "Outside the rates, energies are electronic ones, extrapolated to no smearing, with no zero-point, thermal or entropy terms and no spin–orbit coupling. They hold for this slab and coverage, and the slab's size wasn't varied for this case.", "These are calculated steps on ideal slabs, and no forecast of whether or where a film grows, even where the methods agree. A rule that we built on such steps called 22 of 50 published cases of selective deposition rightly (44%), where always saying “no selectivity” gets 25."], "on_the_full_layer": {"the_layer_alone": {"room_above_the_roomiest_site_Å": 2.4, "work_function_eV": 5.98, "dipole_e_Å": -0.77}, "binding": {"value": {"quantity": "adsorption energy of the whole precursor, which is negative where it binds", "eV": {"r²SCAN+rVV10": -0.52, "optB88-vdW": -0.08, "rev-vdW-DF2": 0.05}, "agreement": "The slab's 3 methods with dispersion disagree on the sign, and span 0.57 eV, or 110% of r²SCAN+rVV10's value."}, "held_by": "bonding of its C to the face's W, bonding of its O to the face's W and bonding of its Mo to the face's W", "shortest_distances_Å": {"its C to the face's W": 2.13, "its O to the face's W": 2.06}, "height_of_its_Mo_above_the_undisturbed_layer's_highest_heavy_atom_Å": -0.7, "bader_charge_of_the_bound_molecule_e": -1.1}, "reactions": [{"sort": "scission of its Mo–CO bond", "equation": "Mo(CO)₆ → Mo(CO)₅* + CO*", "outcome": "No barrier to the change of bonds was calculated, since in the learned potential this path's top lay over 0.4 eV under the gas, and the precursor didn't stay whole at its start.", "doubts": ["Some of these results are doubtful; see the notes after them."], "values": [{"quantity": "reaction energy with all the products on the surface, from the layer and the gas apart", "eV": {"r²SCAN+rVV10": -0.83, "optB88-vdW": -0.04, "rev-vdW-DF2": -0.16}, "agreement": "The slab's 3 methods with dispersion agree on the sign, and span 0.79 eV, or 95% of r²SCAN+rVV10's value."}], "states": [{"state": "the products on the surface", "energy_eV": -0.83, "lengths_Å": {"Mo120–C123": 2.54, "Mo120–W78": 3.06, "C123–W78": 2.52}, "height_of_its_Mo_above_the_undisturbed_layer's_highest_heavy_atom_Å": -1.1, "bonded_neighbours_Å": {"W78": "O91 2.02, C127 2.22, C123 2.52, 10 W at 2.68 to 3.17, Mo120 3.06", "Mo120": "C129 2.01, C131 2.02, C127 2.08, C125 2.13, C121 2.36, C123 2.54, O124 2.15, W78 3.06, W83 3.10, W66 3.14", "C123": "O124 1.24, W79 2.00, W83 2.40, W78 2.52, Mo120 2.54"}, "bader_charges_e": {"W78": 0.61, "Mo120": 1.46, "C123": 0.17}, "work_function_eV": 5.75, "dipole_e_Å": -0.58}], "notes_on_the_results": {"doubts": ["Its own way in had a hump, which isn't counted, since in the learned potential another pose gets to the face more easily. No path between the two was searched.", "The search moved inhibitors by up to 1.8 Å across the face, and the energies include that. No barrier to those moves was calculated, so the layer may block more than this shows."]}}, {"sort": "an attack at a lone pair of the inhibitor's O", "equation": "[O]* + Mo(CO)₆ → [O]Mo(CO)₅* + CO"}], "rates": {"celsius": [150, 250, 350], "gas_pressure_Pa": 10, "log10_collisions_with_a_site_per_second": [4.2, 4.2, 4.1], "the_whole_molecule": {"vibrations": "estimated", "entropy_of_adsorption_J_per_mol_K_at_250_C_and_1_bar": -221, "desorption": {"log10_rate_constant_per_second": {"r²SCAN+rVV10": ["at once", "at once", "at once"], "rev-vdW-DF2": ["at once", "at once", "at once"], "optB88-vdW": ["at once", "at once", "at once"]}}, "log10_share_of_sites_taken_if_it_did_not_react": {"r²SCAN+rVV10": [-9.6, -10.7, -11.5], "rev-vdW-DF2": [-16.3, -16.2, -16.1], "optB88-vdW": [-14.8, -15.0, -15.0], "spread": [6.7, 5.5, 4.6]}}, "reactions": [{"equation": "Mo(CO)₆ → Mo(CO)₅* + CO*", "note": "No barrier was found on the path to its product. By r²SCAN+rVV10 at 150 °C its product mostly falls back, so its rate rests on the assumed further step, and would be higher if that is quicker.", "vibrations": "estimated", "log10_rate_of_first_reaching_its_product_per_site_per_second": {"r²SCAN+rVV10": [4.2, 4.0, 3.3], "rev-vdW-DF2": [-1.7, -1.9, -2.0], "optB88-vdW": [-3.1, -3.1, -3.0], "spread": [7.3, 7.1, 6.3]}, "log10_rate_per_site_per_second_if_it_were_the_only_reaction": {"r²SCAN+rVV10": [-6.6, -8.5, -9.7], "rev-vdW-DF2": [-14.6, -15.0, -15.2], "optB88-vdW": [-16.0, -16.1, -16.1], "spread": [9.4, 7.6, 6.4]}}, {"equation": "[O]* + Mo(CO)₆ → [O]Mo(CO)₅* + CO, where the inhibitor's group is in square brackets", "note": "Its energy rises all the way to its products, with no transition state.", "vibrations": "estimated", "desorption_of_its_by_product": {"log10_prefactor_per_second_at_250_C": 16.1, "arrhenius_activation_energy_eV_at_250_C": {"r²SCAN+rVV10": 0.81, "rev-vdW-DF2": 0.59, "optB88-vdW": 0.49}, "log10_rate_constant_per_second": {"r²SCAN+rVV10": [6.5, 8.3, 9.6], "rev-vdW-DF2": [9.0, 10.4, 11.3], "optB88-vdW": [10.3, 11.4, 12.2], "spread": [3.8, 3.1, 2.6]}}, "log10_chance_that_a_colliding_molecule_reacts_before_it_leaves": {"r²SCAN+rVV10": [-13.5, -11.5, -10.1], "rev-vdW-DF2": [-17.0, -14.3, -12.4], "optB88-vdW": [-13.3, -11.3, -10.0], "spread": [3.7, 3.0, 2.4]}, "log10_rate_per_site_per_second_if_it_were_the_only_reaction": {"r²SCAN+rVV10": [-9.3, -7.3, -6.0], "rev-vdW-DF2": [-12.8, -10.1, -8.3], "optB88-vdW": [-9.1, -7.2, -5.9], "spread": [3.7, 2.9, 2.4]}}]}}, "on_the_layer_with_one_molecule_missing": {"the_layer_alone": {"room_above_the_roomiest_site_Å": 2.6, "work_function_eV": 5.65, "dipole_e_Å": -0.5}, "binding": {"value": {"quantity": "adsorption energy of the whole precursor, which is negative where it binds", "eV": {"r²SCAN+rVV10": -1.47, "optB88-vdW": -0.99, "rev-vdW-DF2": -1.03}, "agreement": "The slab's 3 methods with dispersion agree on the sign, and span 0.48 eV, or 33% of r²SCAN+rVV10's value."}, "held_by": "bonding of its C to the face's W, bonding of its O to the face's W and bonding of its Mo to the face's W", "shortest_distances_Å": {"its C to the face's W": 2.1}, "height_of_its_Mo_above_the_undisturbed_layer's_highest_heavy_atom_Å": -1.0, "bader_charge_of_the_bound_molecule_e": -1.79}, "reactions": [{"sort": "scission of its Mo–CO bond", "equation": "Mo(CO)₆ → Mo(CO)₅* + CO*", "outcome": "Its products didn't keep their bonds as DFT relaxed them."}, {"sort": "an attack at a lone pair of the inhibitor's O", "equation": "[O]* + Mo(CO)₆ → [O]Mo(CO)₅* + CO", "outcome": "No barrier to the change of bonds was calculated, since in the learned potential this path's top lay over 0.4 eV under the gas, and the precursor didn't stay whole at its start.", "values": [{"quantity": "reaction energy with its last product in the gas, from the layer and the gas apart", "eV": {"r²SCAN+rVV10": -0.42, "optB88-vdW": -0.06, "rev-vdW-DF2": 0.02}, "agreement": "The slab's 3 methods with dispersion lie on both sides of zero, and span 0.44 eV, or 105% of r²SCAN+rVV10's value."}], "states": [{"state": "the surface without what leaves", "energy_eV": -0.42, "lengths_Å": {"Mo113–O98": 2.24}, "height_of_its_Mo_above_the_undisturbed_layer's_highest_heavy_atom_Å": -1.0, "bonded_neighbours_Å": {"O98": "W72 2.04, W71 2.05, W75 2.19, Mo113 2.24", "Mo113": "C122 1.97, C116 2.02, C118 2.03, C124 2.08, C120 2.27, O98 2.24, W75 2.85"}, "bader_charges_e": {"O98": -1.19, "Mo113": 1.43}, "work_function_eV": 5.67, "dipole_e_Å": -0.52}], "positions_Å": {"the surface without what leaves": "W70 4.58 7.62 12.70; W71 1.92 9.22 12.71; W72 1.81 12.04 12.71; W75 4.52 10.45 12.71; W79 7.11 8.75 12.73; O98 2.71 10.67 13.92; Mo113 4.26 10.67 15.54; C116 3.04 11.47 16.93; O117 2.30 11.83 17.73; C118 5.31 12.39 15.66; O119 6.00 13.26 16.01; C120 5.37 9.26 14.14; O121 5.88 8.09 14.46; C122 5.69 10.16 16.80; O123 6.49 9.76 17.52; C124 3.49 8.91 16.35; O125 3.19 8.04 17.01"}, "notes_on_the_results": {"doubts": ["In DFT its products didn't keep the equation's bonds while they lay together on the surface, so only their energy apart is given."]}}], "rates": {"celsius": [150, 250, 350], "gas_pressure_Pa": 10, "log10_collisions_with_a_site_per_second": [4.2, 4.2, 4.1], "the_whole_molecule": {"vibrations": "estimated", "entropy_of_adsorption_J_per_mol_K_at_250_C_and_1_bar": -225, "desorption": {"log10_prefactor_per_second_at_250_C": 19.7, "arrhenius_activation_energy_eV_at_250_C": {"r²SCAN+rVV10": 1.42, "rev-vdW-DF2": 0.98, "optB88-vdW": 0.94}, "log10_rate_constant_per_second": {"r²SCAN+rVV10": [2.7, 6.0, 8.1], "rev-vdW-DF2": [7.9, 10.2, 11.7], "optB88-vdW": [8.4, 10.6, 12.0], "spread": [5.7, 4.6, 3.9]}}, "log10_share_of_sites_taken_if_it_did_not_react": {"r²SCAN+rVV10": [0.0, -1.8, -4.0], "rev-vdW-DF2": [-3.7, -6.1, -7.6], "optB88-vdW": [-4.2, -6.4, -7.9], "spread": [4.2, 4.6, 3.9]}}, "reactions": [{"equation": "[O]* + Mo(CO)₆ → [O]Mo(CO)₅* + CO, where the inhibitor's group is in square brackets", "note": "No barrier was found on the path to its product, so its rate is an upper limit.", "vibrations": "estimated", "log10_chance_that_a_colliding_molecule_reacts_before_it_leaves": {"r²SCAN+rVV10": [0.0, 0.0, -0.2], "rev-vdW-DF2": [-3.0, -3.1, -3.2], "optB88-vdW": [-2.1, -2.4, -2.6], "spread": [3.0, 3.1, 3.0]}, "log10_rate_per_site_per_second": {"r²SCAN+rVV10": [4.1, 4.1, 3.9], "rev-vdW-DF2": [1.2, 1.0, 0.9], "optB88-vdW": [2.1, 1.8, 1.6], "spread": [2.9, 3.1, 3.0]}}]}}, "run_times": ["annealing of the layer with the learned potential PET-MAD and D3(BJ), 2 runs (112 to 119 atoms): 520 to 561 s each on 16 vCPUs (AMD EPYC).", "search for the precursor's poses on the layer with the learned potential PET-MAD and D3(BJ), 2 runs (125 to 132 atoms): 532 to 610 s each on 16 vCPUs (Intel Xeon).", "search for the precursor's reaction in the layer with the learned potential PET-MAD and D3(BJ), 4 runs (125 to 132 atoms): 2,331 to 3,392 s each on 16 vCPUs (AMD EPYC).", "r²SCAN+rVV10 relaxation of a molecule in the DFT code, with the learned potential PET-MAD choosing the steps, 2 runs (2 to 13 atoms): 12 to 93 s each on 8 vCPUs (AMD EPYC).", "r²SCAN+rVV10 single point of a molecule in the DFT code, with a search for lower electronic states, 2 runs (2 to 13 atoms): 19 to 57 s each on 8 vCPUs (AMD EPYC).", "r²SCAN+rVV10 relaxation, with the learned potential PET-MAD choosing the steps, 15 runs (112 to 132 atoms): 242 to 2,433 s each on 16 vCPUs (AMD EPYC, Intel Xeon).", "anneals by molecular dynamics, and relaxations with a learned potential, and not DFT, 3 runs (125 to 132 atoms): 164 to 289 s each on one shared H100.", "r²SCAN+rVV10 single point, with a search for lower electronic states, 11 runs (112 to 132 atoms): 1,787 to 5,345 s each on 16 vCPUs (AMD EPYC, Intel Xeon).", "r²SCAN+rVV10 held relaxation, with the learned potential PET-MAD choosing the steps (132 atoms): 1,250 s on 16 vCPUs (AMD EPYC).", "r²SCAN+rVV10 search for a saddle in the DFT code, with the learned potential PET-MAD choosing the steps, 2 runs (132 atoms): 1,801 to 3,613 s each on 16 vCPUs (AMD EPYC, Intel Xeon).", "rev-vdW-DF2 single point, with a search for lower electronic states, 11 runs (112 to 132 atoms): 757 to 3,315 s each on 16 vCPUs (AMD EPYC, Intel Xeon).", "optB88-vdW single point, with a search for lower electronic states, 11 runs (112 to 132 atoms): 804 to 2,375 s each on 16 vCPUs (AMD EPYC, Intel Xeon).", "rev-vdW-DF2 single point of a molecule in the DFT code, with a search for lower electronic states, 2 runs (2 to 13 atoms): 11 to 28 s each on 8 vCPUs (AMD EPYC).", "optB88-vdW single point of a molecule in the DFT code, with a search for lower electronic states, 2 runs (2 to 13 atoms): 10 to 29 s each on 8 vCPUs (AMD EPYC)."]}